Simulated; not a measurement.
{"formula": "Zr6AgIn5", "space_group": "Cmmm", "property": "optical response and colour of a metal", "method": {"name": "r²SCAN", "program": "dft", "known_error": "In our tests on 21 metals, its reflectance near 633 nm missed the measured one by 4 percentage points in the median, but by 19 to 28 in copper, TiN and AuAl₂, and in an earlier test by 38 in VN."}, "notes": ["The spectrum is that of independent particles, without local fields or spin–orbit coupling. The free electrons' damping isn't calculated, but taken as 0.1 eV. The transitions between bands are smeared by 0.1 eV, and their lifetimes, which would smooth peaks and dips, are left out.", "A reflectance is a flat surface's at normal incidence, and the colour is that of its mirror reflection in daylight. They and ε are means over polarisations. The film is free-standing and has that mean ε, and the sunlight is AM1.5G. The sphere is far smaller than the wavelength, and a value for a range is a mean over photon energy.", "The lowest plasmon is taken as the first energy at which ε₁ rises through zero with an ε₂ under 2, or under 5 if that zero is sharp. The strongest peak of energy loss can lie far higher. Over 8 eV ε₁ often grazes zero, so the plasmon can be many eV wide, and another zero could have counted. Its energy hasn't been tested against measurement."], "values": {"unscreened_plasma_energy_of_free_electrons_eV": 3.96, "least_unscreened_plasma_energy_over_polarisations_eV": 2.62, "polarisation_of_plasmon_and_onset": "along a", "lowest_plasmon_eV": 14.04, "interband_onset_eV": null, "reflectance_percent": {"450 nm": 45, "550 nm": 44, "633 nm": 46, "650 nm": 47}, "permittivity_at_633_nm": {"ε1": 2.0, "ε2": 15}, "interband_ε2": {"0.5 eV": 57, "0.75 eV": 33, "1 eV": 27, "1.25 eV": 19, "1.5 eV": 17, "2 eV": 14, "3 eV": 16, "5 eV": 11}, "colour_CIELAB": {"L*": 73, "a*": 1, "b*": 0, "C*": 1}, "sunlight_absorbed_by_an_opaque_piece_percent": 46, "daylight_through_a_10_nm_film_percent": 31, "width_of_hyperbolic_range_eV": 0.0, "absorption_of_a_small_sphere_in_water_um2_per_um3": {"400 to 700 nm": 15, "700 to 1350 nm": 7.2}, "mean_interband_ε2_from_800_to_2500_nm": 28}, "structure": {"cell": {"a": 4.428, "b": 13.326, "c": 8.772}, "sites": [["Zr", "4k", 0, 0, 0.2497], ["Zr", "8n", 0, 0.3334, 0.2472], ["Ag", "2b", 0.5, 0, 0], ["In", "2c", 0.5, 0, 0.5], ["In", "4i", 0, 0.1616, 0], ["In", "4j", 0, 0.1671, 0.5]], "relaxed_in": "r²SCAN", "starting_structure": "a calculated one from the Alexandria database"}, "ground_state": {"method": "r²SCAN", "program": "dft", "energy_above_hull_meV_per_atom": 13, "magnetic_order": "none"}, "notes_on_the_results": {"notes": ["The free electrons' plasma energy is 3.96 eV (4.6 along a, 4.4 along b and 2.6 along c). The plasmon is given for light polarised along a, where the crystal conducts best. That polarisation's ε₁ first rises through zero at 1.62 eV, but with an ε₂ of 16 that is too damped to count as a plasmon. The lowest zero that is sharp, or has little loss, is the plasmon at 14.04 eV.", "Up to 8 eV, the mean ε₂ of the transitions between bands has a local peak of 12 at 4.9 eV. For light polarised along a, the ε₂ of the transitions between bands is already over 1 at 0.3 eV, the lowest energy that is looked at, so no onset is given. A clear window, in which it stays under 1 just above the plasmon, is looked for only where the plasmon lies under 5 eV.", "The absorption of a small sphere of it in water has no strong, clear peak between 0.5 and 5 eV, but rises to 43 μm² per μm³ by 5 eV. The sphere's plasmon needs ε₁ near −3.5 and a small ε₂.", "From 4.72 eV to 6.17 eV, ε₁ is negative for one polarisation and positive for another, and that is the widest of several such stretches. But to count as hyperbolic it has to be larger in size than ε₂ in both, and no such range is 0.05 eV wide. Within that stretch it comes nearest at 5.00 eV, where ε is −2.6 + 13i along a, −2.5 + 12i along b and 1.9 + 9.4i along c."]}, "run_times": {"this_property": ["r²SCAN single point with independent-particle optics (12 atoms, 240 k-points, 60-point k-mesh for the optics, 184 bands, k·p interpolation between the k-points): 2.2 min on 4 vCPUs (AMD EPYC)."]}}